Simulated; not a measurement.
{"series": "Core levels after adsorption of the β-diketones on α-cristobalite SiO₂(101) with 2.4 OSiMe₃ and 2.4 OH per nm²", "what_changes": "the end groups", "about": "These values are gathered from the members' own records, and the series may have further members that aren't given here. A pair of members is compared in the methods that have both. The methods disagree on it if two put it in opposite orders, each by more than any stated margin, and it's otherwise too close to tell if one is within that margin. Signs are counted likewise. A percentage is null where the mean size is within the margin. Agreement between methods doesn't show that they're right.", "quantities": [{"quantity": "O 1s binding energy from the clean face's vacuum level, in eV", "methods_and_checks": ["Plane-wave PAW DFT in VASP 6.6.1, as the difference of total energies with and without a core hole, corrected on a surface for the hole's periodic images. Each functional takes the same structure, which r²SCAN+rVV10 in our DFT code relaxed, mostly from a learned potential's proposal. Each element's binding energies are tied to one measured line, so the functionals' agreement on their size shows little, and it's their changes between members that test them. The runs have a frozen core, and on our test molecules r²SCAN's 2p shifts of Al, Si, P and S were on average 6 to 7% larger than all-electron PySCF's, by up to 0.6 eV, and some metals' were off by as large a share or more. A small shift whose initial- and final-state parts nearly cancel can be off by a larger one. A member with unlike atoms of an element gives the sort that its note names. Unless the quantity names an element, that atom can be of another element from one member to the next, as the one that binds comes first. Outside metals each face has its own zero, its vacuum level, so a change of binding energy between faces includes that of their potentials, and spectra wouldn't show it as it stands. Members can differ in their site and coverage, and their own records have the known errors."], "members": [{"member": "Hacac", "note": "1s of O in Hacac (which has no bond to the surface), bonded to C; its sort is unchecked against measurements", "r²SCAN": 536.92, "HSE06": 536.87, "PBEsol": 536.99}, {"member": "Hthd", "note": "1s of O in Hthd (which has no bond to the surface), bonded to C; its sort is unchecked against measurements", "r²SCAN": 536.98, "HSE06": 536.93, "PBEsol": 537.05}], "agreement": {"margin": 0.1, "all methods": {"on_each_member's_sign": {"agree": 2, "disagree": 0}, "on_each_pair's_order": {"agree": 0, "disagree": 0, "too_close_to_tell": 1}}, "HSE06 against r²SCAN": {"on_each_member's_sign": {"agree": 2, "disagree": 0}, "on_each_pair's_order": {"agree": 0, "disagree": 0, "too_close_to_tell": 1}, "mean_difference": -0.05, "mean_absolute_difference_as_percent_of_the_mean_size": 0.0, "mean_absolute_difference_in_changes_between_members_as_percent_of_their_mean_size": null}, "PBEsol against r²SCAN": {"on_each_member's_sign": {"agree": 2, "disagree": 0}, "on_each_pair's_order": {"agree": 0, "disagree": 0, "too_close_to_tell": 1}, "mean_difference": 0.07, "mean_absolute_difference_as_percent_of_the_mean_size": 0.0, "mean_absolute_difference_in_changes_between_members_as_percent_of_their_mean_size": null}}}, {"quantity": "shift of the named atom's line from the free molecule's, in eV", "methods_and_checks": ["Plane-wave PAW DFT in VASP 6.6.1, as the difference of total energies with and without a core hole, corrected on a surface for the hole's periodic images. Each functional takes the same structure, which r²SCAN+rVV10 in our DFT code relaxed, mostly from a learned potential's proposal. Each element's binding energies are tied to one measured line, so the functionals' agreement on their size shows little, and it's their changes between members that test them. The runs have a frozen core, and on our test molecules r²SCAN's 2p shifts of Al, Si, P and S were on average 6 to 7% larger than all-electron PySCF's, by up to 0.6 eV, and some metals' were off by as large a share or more. A small shift whose initial- and final-state parts nearly cancel can be off by a larger one. A member with unlike atoms of an element gives the sort that its note names. Unless the quantity names an element, that atom can be of another element from one member to the next, as the one that binds comes first. Outside metals each face has its own zero, its vacuum level, so a change of binding energy between faces includes that of their potentials, and spectra wouldn't show it as it stands. Members can differ in their site and coverage, and their own records have the known errors."], "members": [{"member": "Hacac", "note": "1s of O in Hacac (which has no bond to the surface), bonded to C; counted from free Hacac's O bonded to C; its sort is unchecked against measurements", "r²SCAN": -0.3, "HSE06": -0.31, "PBEsol": -0.34}, {"member": "Hthd", "note": "1s of O in Hthd (which has no bond to the surface), bonded to C; counted from free Hthd's O bonded to C; its sort is unchecked against measurements", "r²SCAN": 0.02, "HSE06": 0.0, "PBEsol": -0.03}], "agreement": {"margin": 0.1, "all methods": {"on_each_member's_sign": {"agree": 1, "disagree": 0, "too_close_to_tell": 1}, "on_each_pair's_order": {"agree": 1, "disagree": 0}}, "HSE06 against r²SCAN": {"on_each_member's_sign": {"agree": 1, "disagree": 0, "too_close_to_tell": 1}, "on_each_pair's_order": {"agree": 1, "disagree": 0}, "mean_difference": -0.015, "mean_absolute_difference_as_percent_of_the_mean_size": 9.4, "mean_absolute_difference_in_changes_between_members_as_percent_of_their_mean_size": 3.1}, "PBEsol against r²SCAN": {"on_each_member's_sign": {"agree": 1, "disagree": 0, "too_close_to_tell": 1}, "on_each_pair's_order": {"agree": 1, "disagree": 0}, "mean_difference": -0.045, "mean_absolute_difference_as_percent_of_the_mean_size": 28.1, "mean_absolute_difference_in_changes_between_members_as_percent_of_their_mean_size": 3.1}}}, {"quantity": "C 1s binding energy from the clean face's vacuum level, in eV", "methods_and_checks": ["Plane-wave PAW DFT in VASP 6.6.1, as the difference of total energies with and without a core hole, corrected on a surface for the hole's periodic images. Each functional takes the same structure, which r²SCAN+rVV10 in our DFT code relaxed, mostly from a learned potential's proposal. Each element's binding energies are tied to one measured line, so the functionals' agreement on their size shows little, and it's their changes between members that test them. The runs have a frozen core, and on our test molecules r²SCAN's 2p shifts of Al, Si, P and S were on average 6 to 7% larger than all-electron PySCF's, by up to 0.6 eV, and some metals' were off by as large a share or more. A small shift whose initial- and final-state parts nearly cancel can be off by a larger one. A member with unlike atoms of an element gives the sort that its note names. Unless the quantity names an element, that atom can be of another element from one member to the next, as the one that binds comes first. Outside metals each face has its own zero, its vacuum level, so a change of binding energy between faces includes that of their potentials, and spectra wouldn't show it as it stands. Members can differ in their site and coverage, and their own records have the known errors."], "members": [{"member": "Hacac", "note": "1s of C in Hacac (which has no bond to the surface), bonded to O and 2 C; its sort is unchecked against measurements", "r²SCAN": 292.4, "HSE06": 292.62, "PBEsol": 292.33}, {"member": "Hthd", "note": "1s of C in Hthd (which has no bond to the surface), bonded to O and 2 C; its sort is unchecked against measurements", "r²SCAN": 292.18, "HSE06": 292.34, "PBEsol": 292.14}], "agreement": {"margin": 0.1, "all methods": {"on_each_member's_sign": {"agree": 2, "disagree": 0}, "on_each_pair's_order": {"agree": 1, "disagree": 0}}, "HSE06 against r²SCAN": {"on_each_member's_sign": {"agree": 2, "disagree": 0}, "on_each_pair's_order": {"agree": 1, "disagree": 0}, "mean_difference": 0.19, "mean_absolute_difference_as_percent_of_the_mean_size": 0.1, "mean_absolute_difference_in_changes_between_members_as_percent_of_their_mean_size": 27.3}, "PBEsol against r²SCAN": {"on_each_member's_sign": {"agree": 2, "disagree": 0}, "on_each_pair's_order": {"agree": 1, "disagree": 0}, "mean_difference": -0.055, "mean_absolute_difference_as_percent_of_the_mean_size": 0.0, "mean_absolute_difference_in_changes_between_members_as_percent_of_their_mean_size": 13.6}}}]}